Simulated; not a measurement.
{"formula": "Rb2SnTe2Se", "space_group": "P-1", "property": "band gap", "method": {"name": "HSE06, without phonons or spin–orbit coupling, but for the values that name the coupling", "program": "dft", "known_error": "In our tests on 150 semiconductors to which it gave 1 to 4 eV, HSE06 missed the measured gap by 0.3 eV on average, and was up to about 1 eV too narrow in ionic ones."}, "notes": ["The change that spin–orbit coupling makes to the gap is from HSE06 made self-consistent with it.", "In our tests on 16 gaps under 4 eV, HSE06 with the coupling was 0.2 eV narrower than measured on average, and it can be 1 eV narrower in an ionic crystal.", "Coordinates of k are in the reciprocal axes of the conventional cell."], "values": {"band_gap_eV": 2.27, "gap_type": "indirect", "valence_top_at": "zone-boundary point k = (0, 0, 0.5)", "conduction_bottom_at": "zone-boundary point k = (0, 0.5, 0)", "least_direct_gap_eV": 2.31, "least_direct_gap_at": "zone-boundary point k = (0, 0.5, 0)", "band_gap_with_spin_orbit_eV": 2.15, "least_direct_gap_with_spin_orbit_eV": 2.18}, "structure": {"cell": {"a": 7.408, "b": 8.198, "c": 9.248, "alpha": 75.58, "beta": 72.36, "gamma": 67.53}, "sites": [["Rb", "2i", 0.0967, 0.1849, 0.1359], ["Rb", "2i", 0.3529, 0.5486, 0.3248], ["Sn", "2i", 0.3663, 0.054, 0.6861], ["Te", "2i", 0.1465, 0.3927, 0.7271], ["Te", "2i", 0.3857, 0.7929, 0.9294], ["Se", "2i", 0.2763, 0.9514, 0.4768]], "relaxed_in": "r²SCAN+rVV10", "starting_structure": "a calculated one from the Open Quantum Materials Database"}, "ground_state": {"method": "r²SCAN+rVV10", "program": "dft", "energy_above_hull_meV_per_atom": 15, "band_gap_eV": 1.77, "band_gap_with_spin_orbit_eV": 1.66, "magnetic_order": "none"}, "run_times": {"this_property": ["HSE06 single point with band energies (12 atoms, 3×3×3 k-mesh, bands at 9 k-points): 30 s on 32 vCPUs (Intel Xeon).", "HSE06 single point with band energies (12 atoms, 12 k-points, bands at 1 k-point): 10 s on 16 vCPUs (AMD EPYC).", "HSE06+SOC single point with band energies (12 atoms, 12 k-points, bands at 1 k-point): 84 s on 32 vCPUs (Intel Xeon).", "Together these used 63 vCPU-minutes."]}}